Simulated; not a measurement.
{"formula": "Ca8Au2Ga", "space_group": "Cm", "property": "Bader charges", "method": {"name": "r²SCAN, with Bader's analysis of the density", "program": "our DFT code", "known_error": "In our tests on over 100 crystals, our DFT code's and VASP's mean charges of an element differed by 0.01 e in the median, and by about 0.3 e at most, in perchlorates, where our DFT code's match a calculation with all the electrons."}, "notes": ["Sites are numbered by element in the order of the structure's list, and are given only where an element's atoms differ by 0.05 e or more.", "A Bader charge is not an oxidation state: in a salt it's usually smaller, and in an alloy it also counts how the atoms share the space.", "Our own script averages the atoms' charges, and gives any maximum of the density on a bond between two like atoms of a non-metal or metalloid to those atoms.", "Electrons between the atoms, as in an electride, count as an atom's unless the density has a maximum there.", "The values leave out spin–orbit coupling."], "structure": {"cell": {"a": 9.241, "b": 13.522, "c": 5.814, "beta": 105.12}, "sites": [["Ca", "2a", 0, 0, 0], ["Ca", "2a", 0.2676, 0, 0.6244], ["Ca", "4b", 0.1312, 0.267, 0.8099], ["Ca", "4b", 0.3301, 0.3694, 0.3914], ["Ca", "4b", 0.4371, 0.1303, 0.2149], ["Au", "4b", 0.1355, 0.1843, 0.3125], ["Ga", "2a", 0.632, 0, 0.8967]], "relaxed_in": "r²SCAN", "starting_structure": "a calculated one from the Alexandria database"}, "values": {"mean_charges_e": {"Ca": 1.16, "Au": -3.17, "Ga": -2.9}, "charges_of_unlike_sites_e": {"Ca1": 1.22, "Ca2": 1.22, "Ca3": 1.21, "Ca4": 1.09, "Ca5": 1.11}, "mean_basin_volumes_Å3": {"Ca": 20.0, "Au": 62.4, "Ga": 66.1}}, "ground_state": {"method": "r²SCAN", "program": "our DFT code", "energy_above_hull_meV_per_atom": 80, "magnetic_order": "none"}, "run_times": {"this_property": ["Our DFT code, r²SCAN single point with Bader charges (11 atoms, 288 k-points): 26 s on 16 vCPUs (AMD EPYC)."]}}